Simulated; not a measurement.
{"formula": "LaIrPdGe2", "space_group": "P4/nmm", "property": "Bader charges", "method": {"name": "r²SCAN, with Bader's analysis of the density", "program": "our DFT code", "known_error": "In our tests on over 100 crystals, our DFT code's and VASP's mean charges of an element differed by 0.01 e in the median, and by about 0.3 e at most, in perchlorates, where our DFT code's match a calculation with all the electrons."}, "notes": ["Sites are numbered by element in the order of the structure's list, and are given only where an element's atoms differ by 0.05 e or more.", "A Bader charge is not an oxidation state: in a salt it's usually smaller, and in an alloy it also counts how the atoms share the space.", "Our own script averages the atoms' charges, and gives any maximum of the density on a bond between two like atoms of a non-metal or metalloid to those atoms.", "Electrons between the atoms, as in an electride, count as an atom's unless the density has a maximum there.", "The values leave out spin–orbit coupling."], "structure": {"origin_choice": 2, "cell": {"a": 4.267, "c": 10.424}, "sites": [["La", "2c", 0.25, 0.25, 0.252], ["Ir", "2a", 0.75, 0.25, 0], ["Pd", "2c", 0.25, 0.25, 0.6328], ["Ge", "2b", 0.75, 0.25, 0.5], ["Ge", "2c", 0.25, 0.25, 0.8747]], "relaxed_in": "r²SCAN", "starting_structure": "a guess, made by putting other elements into a known structure and scaling its cell"}, "values": {"mean_charges_e": {"La": 1.62, "Ir": -0.88, "Pd": -0.88, "Ge": 0.07}, "charges_of_unlike_sites_e": {"Ge1": -0.03, "Ge2": 0.17}, "mean_basin_volumes_Å3": {"La": 20.9, "Ir": 21.2, "Pd": 20.2, "Ge": 16.3}}, "ground_state": {"method": "r²SCAN", "program": "our DFT code", "energy_above_hull_meV_per_atom": 9, "magnetic_order": "none"}, "notes_on_the_results": {"notes": ["The remaining notes are on the crystal's structure and ground state.", "The crystal lies 9 meV per atom above another structure of this formula, one from OQMD in space group P4/nmm too but with its atoms arranged differently."]}, "run_times": {"this_property": ["Our DFT code, r²SCAN single point with Bader charges (10 atoms, 486 k-points): 52 s on 4 vCPUs (Intel Xeon)."]}}